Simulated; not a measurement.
{"step": "Ru(Me-amd)2(CO)2* → Ru(Me-amd)(CO)2* + Me-amd*", "covered_by": "NH*, 10 in the cell, or 5.9 a nm²", "abbreviations": {"Me-amd": "N,N'-dimethylacetamidinate, C4H9N2"}, "face": "Ru(10-15)", "about": "Part of a network of reactions for the thermal atomic layer deposition of Ru on itself. The slab was cut from the crystal at rev-vdW-DF2's lattice (a = 2.711, c = 4.276 Å), and is 7.2 Å thick, with its lowest 50% of atoms held. It has narrow (0001) terraces, between steps of both close-packed sorts. In rev-vdW-DF2's tests of this slab with Cl, CO and an adatom, a finer k-mesh than the energies' moved an energy of adsorption by up to 0.01 eV (0.6%), a wider cell (where the site was the same) by 0.01 eV (0.6%), and more held layers by 0.13 eV (7.0%), where the percentages are of those energies' mean size.", "method": "Plane-wave PAW DFT in our DFT code. rev-vdW-DF2 made the structures and vibrations, from starts that learned potentials proposed, and r²SCAN+rVV10, optB88-vdW and RPBE are single points on those structures. optB88-vdW is close kin to rev-vdW-DF2, so their agreement shows little. RPBE has no dispersion, so it binds large fragments too weakly, to the slab and to each other. A star marks what is adsorbed. Energies are electronic, with no zero-point energy unless they say so. PET-MAD ran with D3 dispersion. The slab is Ru100, with its lowest 50 atoms held, in a cell of 1.69 nm² by 25 Å, with a dipole correction. Its k-mesh is 2×2 shifted for structures and 2×2 shifted for energies, which are extrapolated from a Gaussian smearing of 0.2 eV. Each energy had a search for lower electronic states. rev-vdW-DF2's also tested for a magnet, and the other methods have spin only where it found one. In a bond or a structure the slab's atoms are marked (s) and the layer's (l), and z is from the slab's highest atom under the layer alone. Atoms count as bonded within 1.22 times the sum of their covalent radii plus 0.1 Å, and hollows of different stacking aren't told apart. Wavenumbers are with the slab held still, so by the reduced mass the stretch of a bond to one of its atoms is too low, by up to about half where that atom is much the lighter. The layer is held still too, so the stretch of a heavy atom's bond to one of its light atoms can be several times too low. The layer's copies are spectators, and whatever the equation names is added to them. Every structure has that same count, which stay whole on the slab but are arranged anew, and its energy is taken against the layer alone, as its own search arranged it, which needn't be the lowest way. What is added can squeeze the spectators into the rest of a small cell, which can cost more than on a wide face at this coverage. Only a metal atom that is added, bare or in a complex, may bond to spectators, and not if one of its ligands is their like. Any other bond to one counts as another species, and so as another step. Whether such a layer would form, or last at a process's temperature, isn't tested here. Each reactant and product is at its lowest found, in a cell of its own with the whole layer. But Ru(Me-amd)2(CO)2* was sought by landing the free molecule, so a lower form may lie behind a barrier. A path may pass through such a form, and the values still count from the given one.", "the_layer_alone_in_rev-vdW-DF2": {"copies_by_their_bonds": {"N to 3 Ru": 8, "N to 4 Ru": 2}}, "search": "The learned potential PET-MAD began 32 scans, tried tops in 64 further arrangements of the spectators, and refined the lowest. DFT tried 3 of its lowest paths, and a lower one may exist. Moves between sites, of the spectators too, are taken to be faster than the step.", "known_errors": ["Against 15 barriers of small molecules on Ru, Rh, Ir and NiAl, derived from measurements (three are those of functionals that match molecular beams, one of them RPBE), the mean absolute error was 0.41 eV (46% of the mean size) in rev-vdW-DF2, 0.50 (55%) in r²SCAN+rVV10, 0.35 (39%) in optB88-vdW and 0.16 (18%) in RPBE. On average rev-vdW-DF2 put the 7 from the gas 0.56 eV (77%) too low, the 5 splittings on the surface 0.29 eV (31%) too low and the 3 recombinations 0.28 eV (22%) too high. In rev-vdW-DF2, 29 differences between them of over 0.2 eV (0.87 on average) were 58% off, and 86% had the right sign. So rev-vdW-DF2 missed our pass mark (0.2 eV and 25%, with differences under 50% off and 85% right in sign). RPBE met it. Trends between faces are barely tested. No measured case had a halogen, a precursor or a large ligand, or was on Mo or a silicide.", "In all 26 whole reactions that were checked against tabulated enthalpies (of metal halides, carbonyls and RuO₄), all four methods put the way from the gaseous precursor to the film too far uphill, by a mean 1.6 to 1.9 eV a molecule (47% to 57% of the mean size). Their spread doesn't show this error, and how it's shared among the steps is unknown.", "That check is of clean faces. Among spectators only two values were checked, water's binding among O on Ru and CO's barrier to burning among O on Rh (with 0.44 of a layer, against the measured 0.5), and the mean absolute error was 0.18 eV (20% of the mean size) in rev-vdW-DF2, 0.33 (37%) in r²SCAN+rVV10, 0.18 (21%) in optB88-vdW and 0.27 (30%) in RPBE. These are too few for a pass.", "A lower arrangement may exist. A fragment that is no step's reactant has seldom had such a start.", "Of 161 random states and tops on covered faces, a search twice as long from another seed found one lower by over 0.1 eV for 29 (18%), by 1.12 eV at most, and only a higher one for 25. It found one for 1 of the 2 that had none.", "In 14 random cases with no spin in the narrower cells, VASP's r²SCAN+rVV10 gave the saddles' heights over their two ends within 0.008 eV of this program's on average (1.0% of their mean size), and 0.04 eV at worst."], "outcome": "The top is a saddle that was converged on DFT's forces, with a negative curvature along its mode. DFT relaxations from its two sides gave the structures before and after it. Those could stop at 0.05 eV/Å, so either may be a shelf and no true minimum.", "top_above_the_reactants_eV": {"covered": {"rev-vdW-DF2": 0.31, "r²SCAN+rVV10": 0.33, "optB88-vdW": 0.18, "RPBE": 0.09, "range": "0.24 eV, 105% of their mean size (0.15 eV without RPBE)"}, "clean": {"rev-vdW-DF2": 0.14, "r²SCAN+rVV10": 0.12, "optB88-vdW": 0.08, "RPBE": 0.04}}, "top_above_the_free_molecule_eV": {"covered": {"rev-vdW-DF2": -2.58, "r²SCAN+rVV10": -3.27, "optB88-vdW": -2.66, "RPBE": 1.39, "range": "4.66 eV, 188% of their mean size (0.69 eV without RPBE)", "signs": "differ, but only by RPBE's"}, "clean": {"rev-vdW-DF2": -5.53, "r²SCAN+rVV10": -6.32, "optB88-vdW": -5.47, "RPBE": -1.84}}, "rise_of_the_top_from_the_clean_face_eV": {"rev-vdW-DF2": 2.95, "r²SCAN+rVV10": 3.05, "optB88-vdW": 2.81, "RPBE": 3.23, "range": "0.42 eV, 14% of their mean size (0.24 eV without RPBE)", "signs": "agree"}, "entrance": "PET-MAD pressed the molecule through the layer onto the slab and lifted it off in several ways, and DFT relaxed only the highest point of the lowest one or two, with the height of its centre held and springs that keep its bonds from stretching far, which can raise it. A point whose layer then moved by over 0.8 Å is passed over, so the easiest way in may be lower. It lay 3.0 Å from the slab, and at -0.66 eV against the free molecule in rev-vdW-DF2. So no clear barrier over the gas was seen, but the potential may hide one further in.", "rates": {"about": "By transition-state theory, at kT/h over the highest in free energy of the top and the two sides, with no tunnelling, diffusion or count of equivalent paths. Where two fragments meet, a constant is per site, and is to be multiplied by both coverages. The adsorbate's atoms vibrate harmonically on a rigid slab, with imaginary modes and those under 50 cm⁻¹ raised to that, which understates the entropy of what is loosely bound. They leave out the layer's own vibrations and the entropy of its arrangements. The products apart have no energy here, so no rise to them is counted.", "°C": [200, 300, 400], "forward": {"rev-vdW-DF2_zero_point_change_to_the_top_eV": 0.04, "rev-vdW-DF2_prefactor_over_the_top_at_300_°C_per_s": "6.0e+12", "log10_rate_constant_per_s": {"rev-vdW-DF2": [9.1, 9.8, 10.2], "r²SCAN+rVV10": [8.9, 9.6, 10.0], "optB88-vdW": [10.5, 10.9, 11.2], "RPBE": [11.4, 11.7, 11.8], "range": [2.5, 2.1, 1.8], "range_without_RPBE": [1.6, 1.3, 1.2]}}, "from_the_gas": {"about": "Of an ideal gas that is trapped at every collision, and then either leaves or takes this step, on 15 sites a nm². It assumes a free way to where the path begins, which may be a ready hole in the layer, so the real chance may be orders of magnitude lower.", "collisions_per_site_and_s_at_10_Pa": [4500.0, 4100.0, 3700.0], "log10_chance_per_collision_if_the_way_in_is_free": {"rev-vdW-DF2": [0.0, 0.0, 0.0], "r²SCAN+rVV10": [0.0, 0.0, 0.0], "optB88-vdW": [0.0, 0.0, 0.0], "RPBE": [-28.6, -26.0, -24.1], "range": [28.6, 26.0, 24.1], "range_without_RPBE": [0.0, 0.0, 0.0]}}}, "in_rev-vdW-DF2": {"apart": {"Ru(Me-amd)2(CO)2*": "Ru to 2 Ru; N to 1 Ru (×3); C to 1 Ru (×3); N to 2 Ru; O to 1 Ru"}, "along_the_path": {"before": {"eV_against_the_top_on_the_structures_mesh": -0.15, "parting_Ru1–N21_Å": 2.27, "bonded": "Ru to 1 Ru; N to 1 Ru (×4); C to 1 Ru (×2); O to 1 Ru"}, "top": {"eV_against_the_top_on_the_structures_mesh": 0.0, "parting_Ru1–N21_Å": 2.63, "bonded": "Ru to 2 Ru; N to 1 Ru (×3); C to 1 Ru (×2); N to 2 Ru; O to 1 Ru"}, "after": {"eV_against_the_top_on_the_structures_mesh": -0.77, "parting_Ru1–N21_Å": 3.61, "bonded": "Ru to 5 Ru; N to 1 Ru (×3); C to 1 Ru; N to 2 Ru; C to 3 Ru; O to 1 Ru"}}, "at_the_top": {"bonds_to_the_slab_Å": {"Ru1–Ru(s)": [2.78, 3.08], "N6–Ru(s)": [2.07], "C7–Ru(s)": [2.13], "N12–Ru(s)": [2.06], "N21–Ru(s)": [2.26], "N27–Ru(s)": [2.08, 2.36], "C32–Ru(s)": [1.97], "O33–Ru(s)": [2.31]}, "own_bonds_Å": {"Ru1–N6": 2.06, "C2–N6": 1.46, "N6–C7": 1.41, "C7–C8": 1.5, "Ru1–N12": 2.24, "C7–N12": 1.44, "N12–C13": 1.46, "C17–N21": 1.47, "N21–C22": 1.34, "C22–C23": 1.51, "C22–N27": 1.36, "N27–C28": 1.47, "Ru1–C32": 1.97, "C32–O33": 1.23, "Ru1–C34": 1.84, "C34–O35": 1.17}, "bader_charge_e": -1.05, "bader_charges_e": {"Ru1": 0.83, "C2": 0.32, "N6": -0.97, "C7": 0.56, "C8": 0.03, "N12": -0.98, "C13": 0.33, "C17": 0.31, "N21": -1.06, "C22": 0.95, "C23": 0.01, "N27": -1.08, "C28": 0.31, "C32": 0.55, "O33": -1.13, "C34": 0.88, "O35": -1.14}, "work_function_eV": {"the_layer_alone": 3.76, "with_it": 3.25}, "wavenumbers_cm-1": "78i 65 70 77 91 102 109 125 132 137 166 179 185 205 208 212 227 246 252 262 271 274 297 302 334 337 349 353 366 386 398 416 436 458 471 492 500 514 520 534 543 545 594 622 636 741 788 880 940 993 1009 1010 1015 1075 1079 1081 1092 1096 1105 1109 1114 1125 1140 1203 1285 1332 1338 1345 1352 1381 1384 1390 1403 1404 1419 1421 1427 1429 1434 1439 1443 1449 1453 1458 1470 1492 1898 2876 2883 2895 2904 2925 2937 2942 2952 2952 2957 2970 2982 2987 2991 2998 3029 3031 3092", "to_the_nearest_spectators_Å": ["H18–H(l) 1.97", "H9–H(l) 1.97", "H29–H(l) 2.53"], "structure_Å": "Ru1 0.00 0.00 1.31; C2 -0.74 2.84 2.17; H3 -0.96 2.47 3.18; H4 -1.66 2.78 1.55; H5 -0.44 3.90 2.21; N6 0.29 2.03 1.52; C7 1.63 2.01 1.96; C8 2.09 2.84 3.14; H9 1.58 3.81 3.16; H10 3.17 3.01 3.10; H11 1.85 2.33 4.09; N12 2.07 0.64 1.85; C13 2.82 0.10 2.99; H14 3.15 -0.91 2.75; H15 3.72 0.71 3.21; H16 2.20 0.07 3.90; C17 1.20 -2.73 2.03; H18 1.46 -3.78 2.24; H19 1.30 -2.16 2.97; H20 1.92 -2.31 1.31; N21 -0.15 -2.62 1.45; C22 -1.13 -3.11 2.22; C23 -0.96 -3.43 3.68; H24 -1.75 -2.94 4.27; H25 0.00 -3.10 4.08; H26 -1.06 -4.51 3.86; N27 -2.33 -3.41 1.66; C28 -3.45 -3.82 2.53; H29 -4.30 -4.07 1.88; H30 -3.20 -4.71 3.13; H31 -3.75 -2.99 3.20; C32 -1.96 -0.08 1.14; O33 -2.96 -0.07 1.86; C34 -0.35 -0.20 3.11; O35 -0.63 -0.33 4.23; Ru(s) 0.83 -0.57 -1.60; Ru(s) -1.76 -0.45 -0.79; Ru(s) 1.46 2.78 -0.01; Ru(s) 2.83 0.55 -0.07; Ru(s) -0.48 -2.79 -0.77; Ru(s) -1.76 -4.95 -0.04; Ru(s) -3.07 -2.70 -0.16; Ru(s) -4.33 -0.33 0.01; H(l) 2.73 -4.22 0.80; H(l) 2.27 4.84 1.63; H(l) -6.75 -4.69 1.72"}}, "notes": ["In RPBE the reactant lies above the free molecule at this structure, so barriers and rates from that state mean little there."], "doubts": ["Some of these results are doubtful; see the notes after them."], "notes_on_the_results": {"doubts": ["In rev-vdW-DF2 1 of 4 starts of Ru(Me-amd)2(CO)2* on the clean face didn't stay as they were. The lowest of those became Ru(Me-amd)(CO)2* + Me-amd*, 0.19 eV below the given state, which may be short-lived."]}, "run_times": ["a search for a fragment's layers with the learned potential PET-MAD (170 atoms): 4,888 s on 16 vCPUs (AMD EPYC).", "anneals by molecular dynamics, and relaxations with a learned potential, and not DFT (120 atoms): 128 s on one shared H100.", "relaxations with a learned potential, and not DFT (120 atoms): 1 s on one shared H100.", "rev-vdW-DF2 relaxation of a slab in our DFT code, 5 runs (120 atoms): 186 to 548 s each on 16 vCPUs (AMD EPYC, Intel Xeon).", "rev-vdW-DF2 single point on a slab in our DFT code, with a search for lower electronic states, 4 runs (120 to 155 atoms): 63 to 2,431 s each on 16 vCPUs (AMD EPYC, Intel Xeon).", "a search for a fragment's poses with the learned potential PET-MAD (135 atoms): 2,408 s on 16 vCPUs (AMD EPYC).", "a search for a step's saddles with the learned potential PET-MAD, 2 runs (135 to 155 atoms): 2,027 to 2,359 s each on 16 vCPUs (AMD EPYC, Intel Xeon).", "a search for a fragment's poses among spectators with the learned potential PET-MAD (155 atoms): 2,909 s on 16 vCPUs (Intel Xeon).", "rev-vdW-DF2 search for a saddle and its ends in our DFT code, with the learned potential PET-MAD choosing the steps (155 atoms): 5,297 s on 16 vCPUs (AMD EPYC).", "r²SCAN+rVV10 single point on a slab in our DFT code, with a search for lower electronic states, 2 runs (120 to 155 atoms): 257 to 459 s each on 16 vCPUs (AMD EPYC, Intel Xeon).", "optB88-vdW single point on a slab in our DFT code, with a search for lower electronic states, 2 runs (120 to 155 atoms): 94 to 96 s each on 16 vCPUs (AMD EPYC).", "RPBE single point on a slab in our DFT code, with a search for lower electronic states, 2 runs (120 to 155 atoms): 59 to 206 s each on 16 vCPUs (AMD EPYC, Intel Xeon).", "rev-vdW-DF2 force constants of an adsorbate by finite differences in our DFT code, 6 runs (155 atoms): 1,856 to 3,202 s each on 16 vCPUs (AMD EPYC, Intel Xeon)."]}